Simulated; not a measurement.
{"formula": "SrIr4In6", "space_group": "I-42m", "property": "relaxed structure and formation energy", "method": {"name": "r²SCAN", "program": "dft", "known_error": "On alloys and other crystals with few anions or none in our tests, it missed measured formation enthalpies by 0.05 eV per atom and volumes by 1.5% on average. Its competing phases and elements may have used any of our builds. Put on one zero, their energies agreed within 0.13 meV per atom in nine of ten, but about one magnetic run in fifty ended in another state."}, "notes": ["A learned potential took the relaxation's first steps, and DFT finished it. No distortion of lower symmetry was looked for, except any that an order of spins or orbitals brings, so the crystal may be unstable against one.", "The values with spin–orbit coupling rest on a further run, with no atom moved. All the others leave it out.", "The hull is built from a list of measured and predicted phases of these elements, in the same method. Most of those were relaxed by a learned potential and then loosely by DFT, which in a few left the potential's cell as it was.", "In our tests the cohesive energies of 22 transition metals missed by 0.4 eV per atom on average, and a compound carries its elements' errors in proportion.", "The states at the Fermi level are averaged over about 0.1 eV.", "A label such as In1 counts that element's sites, in the structure's order.", "The formation energy is relative to fcc Sr (ferromagnetic in r²SCAN, unlike the real metal; the moments lower that metal by about 8 meV per Sr atom), fcc Ir and tetragonal In.", "Our list of phases has no other structure of this formula, so none was compared."], "values": {"formation_energy_eV_per_atom": -0.316, "energy_above_hull_meV_per_atom": 32, "cohesive_energy_eV_per_atom": 4.38, "band_gap_eV": 0.0, "states_at_fermi_level_per_eV_per_atom": 0.64, "unenhanced_sommerfeld_coefficient_mJ_per_K2_per_mol_of_atoms": 1.51, "density_g_per_cm3": 10.56, "volume_Å3_per_atom": 22.1, "magnetic_order": "none", "formation_energy_with_spin_orbit_eV_per_atom": -0.312, "band_gap_with_spin_orbit_eV": 0.0, "states_at_fermi_level_with_spin_orbit_per_eV_per_atom": 0.74, "dimensions_of_bonding": 3, "is_polar": false, "nearest_neighbours_Å": {"Ir–In": 2.61, "Sr–Ir": 3.4}, "neighbours": {"Sr": "4 Ir at 3.40 Å and 12 In (4 at 3.43, 4 at 3.49 and 4 at 3.75 Å)", "Ir": "6 In at 2.61 to 2.86 Å, 2 Ir at 2.77 Å and 1 Sr at 3.40 Å [1 more Ir at 3.25 Å]", "In1": "4 Ir at 2.72 Å, 4 In at 3.29 Å and 2 Sr at 3.49 Å", "In2": "4 Ir (1 at 2.61, 2 at 2.76 and 1 at 2.86 Å), 7 In (2 at 3.29, 1 at 3.64 and 4 at 3.70 Å) and 2 Sr at 3.43 and 3.75 Å"}, "lowest_mixture_of_other_formulas": [{"formula": "IrIn2", "space_group": "Fm-3m", "share_of_atoms": 0.545, "formation_energy_eV_per_atom": -0.282, "structure_is_from": "Alexandria"}, {"formula": "SrIr2In2", "space_group": "I4/mmm", "share_of_atoms": 0.455, "formation_energy_eV_per_atom": -0.427, "structure_is_from": "OQMD"}], "energy_above_that_mixture_meV_per_atom": 32}, "structure": {"cell": {"a": 6.981, "c": 9.975}, "sites": [["Sr", "2a", 0, 0, 0], ["Ir", "8i", 0.1647, 0.1647, 0.4223], ["In", "4c", 0, 0.5, 0], ["In", "8i", 0.1842, 0.1842, 0.7082]], "relaxed_in": "r²SCAN", "before_relaxation": {"source": "a calculated one from the Alexandria database", "space_group": "I-42m", "cell": {"a": 7.019, "c": 10.109}, "sites": [["Sr", "2a", 0, 0, 0], ["Ir", "8i", 0.165, 0.165, 0.4227], ["In", "4c", 0, 0.5, 0], ["In", "8i", 0.1847, 0.1847, 0.7086]]}}, "notes_on_the_results": {"notes": ["The relaxed crystal is itself among the listed phases, one built by analogy with a form of SrIr₄Sn₆.", "No lower state came from starting with parallel or opposed spins."]}, "run_times": {"relaxation_and_ground_state": ["The learned potential PET-MAD, first guess at the structure, which DFT may not use (11 atoms): 12 s on 4 vCPUs (AMD EPYC).", "r²SCAN single point, 8 runs (11 atoms): from 11 s (5×5×5 k-mesh, light settings) to 26 s (7×7×7 k-mesh) on 4 vCPUs (AMD EPYC), summing to 2.6 min.", "r²SCAN single point, 4 runs (spin-polarised, light settings): from 11 s to 20 s (both of those: 22 atoms, 64 k-points) on 16 vCPUs (AMD EPYC), summing to 57 s.", "r²SCAN relaxation (11 atoms, 200 k-points, 6 steps): 15 s on 16 vCPUs (AMD EPYC).", "r²SCAN single point with band energies (11 atoms, 200 k-points, bands at 106 k-points): 17 s on 16 vCPUs (AMD EPYC).", "r²SCAN single point with density of states (11 atoms, 75 k-points, 600-point k-mesh for the density of states): 33 s on 4 vCPUs (AMD EPYC).", "r²SCAN+SOC single point with density of states (11 atoms, 75 k-points, 600-point k-mesh for the density of states): 30 s on 16 vCPUs (AMD EPYC).", "Together these used 45 vCPU-minutes."]}}